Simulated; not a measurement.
{"material": "amorphous Nd₀.₉Si₀.₁O₁.₅₅ on GaN", "family": "amorphous insulators on GaN and silicon carbide", "design": {"channel": "GaN", "host": "Nd", "guest": "Si", "share": 0.1, "nitrogen": 0}, "what": "one periodic stack of amorphous Nd₀.₉Si₀.₁O₁.₅₅ and GaN(0001), with two interfaces", "formula": "Ga120Nd36H18N120O71Si4", "method": "Quenched from the melt with the learned potential PET-MAD, and partly relaxed in r²SCAN (our DFT code) with the channel's inner planes held. The barriers use this stack's line-up, HSE06 edges for the channel, and dielectric-dependent PBE0 edges for the vibrating glass. The channel is two mirrored halves, whose backs are capped with hydrogen and face each other across a gap.", "check_against_measurements": {"summary": "Barriers for holes were compared with 18 photoemission values from three groups, mostly of simple oxides on GaN. A change of insulator within one group's values was 0.63 eV off, against 1.03 eV for predicting no change, but among the metal oxides alone it was hardly better than predicting no change. Barriers for electrons failed the same check (1.6 eV off, no better than no change), and oxynitrides, the interface's own dipole and the other properties are unchecked.", "properties": {"barrier for holes": {"bar": "missed, with an error in a change of 0.63 eV, where 0.5 was allowed and predicting no change gives 1.03", "least_change_taken_as_resolved": "0.65 eV"}}, "failed": {"barrier for electrons": "an error in a change of 1.63 eV, against a bar of 0.50 and 1.60 for predicting no change"}}, "known_limit": "Against 12 measured cases on GaN and SiC, ten of this method's conduction edges were within about 0.8 eV, as often high as low. MgO's was about 3 eV too low, and that of an oxide of Al and Ti 1.5 eV too high. So a change in the barrier for electrons between insulators was no better than predicting none. Where our DFT code holds a lanthanide's 4f shell in the core, it uses pslibrary's PAW files with an added f projector. That projector was set by agreement with VASP, so a repeat in VASP isn't wholly independent.", "caveats": ["The learned potential treated Nd as La. DFT has Nd with its 4f shell in the core, so the edges leave out any 4f levels.", "By our own rule, a cell is partly crystallised if its cations' strongest Bragg peak is over half a perfect crystal's. Glassy ones have 0.15 to 0.4 of it, and some lie between.", "The hybrid's gaps of these glasses can miss those of real films by about 2 eV either way. Silica's is 9.9 eV against a measured 8.9 (Afanas'ev and Stesmans, 2000), and MgO's barriers on GaN are 2.3 eV for holes and 0.1 for electrons, against a measured 1.2 and 2.8 (Supardan and colleagues, 2019)."], "quench_ps": 13.8, "partly_crystallised": false, "strongest_bragg_peak_of_the_cations": 0.36, "barriers_ev": {"electrons": 1.665, "holes": 0.472}, "r2scan_gap_at_one_k_point_ev": 2.04, "largest_force_left_ev_angstrom": 0.165, "structure_from_learned_potential": {"lattice_angstrom": [[9.567, 5.524, 0.0], [-9.567, 5.524, 0.0], [0.0, 0.0, 47.476]], "sites_fractional": [["Ga", 0.9992, 0.4986, 0.5891], ["Ga", 0.1641, 0.8292, 0.592], ["Ga", 0.0013, 0.998, 0.5938], ["Ga", 0.166, 0.3292, 0.5923], ["Ga", 0.3303, 0.6629, 0.5928], ["Ga", 0.3382, 0.1691, 0.5899], ["Ga", 0.5033, 0.5085, 0.5912], ["Ga", 0.6691, 0.8367, 0.5927], ["Ga", 0.4991, 0.9968, 0.5817], ["Ga", 0.6702, 0.3323, 0.5892], ["Ga", 0.8292, 0.6633, 0.5924], ["Ga", 0.8366, 0.1652, 0.5871], ["N", 0.1666, 0.665, 0.5778], ["N", 0.3315, 0.9972, 0.577], ["N", 0.1672, 0.1635, 0.5782], ["N", 0.3309, 0.4979, 0.5782], ["N", 0.4983, 0.8285, 0.5777], ["N", 0.5055, 0.3385, 0.5779], ["N", 0.6701, 0.6735, 0.5773], ["N", 0.8364, 0.9982, 0.5776], ["N", 0.6666, 0.1646, 0.5759], ["N", 0.8336, 0.4992, 0.5767], ["N", 0.9987, 0.8315, 0.5789], ["N", 0.0033, 0.3338, 0.5766], ["Ga", 0.1672, 0.6668, 0.5365], ["Ga", 0.3304, 0.9994, 0.5351], ["Ga", 0.1655, 0.166, 0.5368], ["Ga", 0.3327, 0.4992, 0.5368], ["Ga", 0.4999, 0.8294, 0.5356], ["Ga", 0.5008, 0.3349, 0.5363], ["Ga", 0.6677, 0.6676, 0.5365], ["Ga", 0.8341, 0.9983, 0.5363], ["Ga", 0.6683, 0.1685, 0.5343], ["Ga", 0.8339, 0.5011, 0.5358], ["Ga", 0.9992, 0.8332, 0.5373], ["Ga", 0.002, 0.3344, 0.5357], ["N", 0.0, 0.5, 0.5228], ["N", 0.1667, 0.8333, 0.5228], ["N", 0.0, 0.0, 0.5228], ["N", 0.1667, 0.3333, 0.5228], ["N", 0.3333, 0.6667, 0.5228], ["N", 0.3333, 0.1667, 0.5228], ["N", 0.5, 0.5, 0.5228], ["N", 0.6667, 0.8333, 0.5228], ["N", 0.5, 0.0, 0.5228], ["N", 0.6667, 0.3333, 0.5228], ["N", 0.8333, 0.6667, 0.5228], ["N", 0.8333, 0.1667, 0.5228], ["Ga", 0.0, 0.5, 0.4816], ["Ga", 0.1667, 0.8333, 0.4816], ["Ga", 0.0, 0.0, 0.4816], ["Ga", 0.1667, 0.3333, 0.4816], ["Ga", 0.3333, 0.6667, 0.4816], ["Ga", 0.3333, 0.1667, 0.4816], ["Ga", 0.5, 0.5, 0.4816], ["Ga", 0.6667, 0.8333, 0.4816], ["Ga", 0.5, 0.0, 0.4816], ["Ga", 0.6667, 0.3333, 0.4816], ["Ga", 0.8333, 0.6667, 0.4816], ["Ga", 0.8333, 0.1667, 0.4816], ["N", 0.1667, 0.6667, 0.4681], ["N", 0.3333, 1.0, 0.4681], ["N", 0.1667, 0.1667, 0.4681], ["N", 0.3333, 0.5, 0.4681], ["N", 0.5, 0.8333, 0.4681], ["N", 0.5, 0.3333, 0.4681], ["N", 0.6667, 0.6667, 0.4681], ["N", 0.8333, 1.0, 0.4681], ["N", 0.6667, 0.1667, 0.4681], ["N", 0.8333, 0.5, 0.4681], ["N", 0.0, 0.8333, 0.4681], ["N", 1.0, 0.3333, 0.4681], ["Ga", 0.1667, 0.6667, 0.4269], ["Ga", 0.3333, 1.0, 0.4269], ["Ga", 0.1667, 0.1667, 0.4269], ["Ga", 0.3333, 0.5, 0.4269], ["Ga", 0.5, 0.8333, 0.4269], ["Ga", 0.5, 0.3333, 0.4269], ["Ga", 0.6667, 0.6667, 0.4269], ["Ga", 0.8333, 1.0, 0.4269], ["Ga", 0.6667, 0.1667, 0.4269], ["Ga", 0.8333, 0.5, 0.4269], ["Ga", 0.0, 0.8333, 0.4269], ["Ga", 1.0, 0.3333, 0.4269], ["N", 0.0, 0.5, 0.4134], ["N", 0.1667, 0.8333, 0.4134], ["N", 0.0, 0.0, 0.4134], ["N", 0.1667, 0.3333, 0.4134], ["N", 0.3333, 0.6667, 0.4134], ["N", 0.3333, 0.1667, 0.4134], ["N", 0.5, 0.5, 0.4134], ["N", 0.6667, 0.8333, 0.4134], ["N", 0.5, 0.0, 0.4134], ["N", 0.6667, 0.3333, 0.4134], ["N", 0.8333, 0.6667, 0.4134], ["N", 0.8333, 0.1667, 0.4134], ["Ga", 0.0, 0.5, 0.3722], ["Ga", 0.1667, 0.8333, 0.3722], ["Ga", 0.0, 0.0, 0.3722], ["Ga", 0.1667, 0.3333, 0.3722], ["Ga", 0.3333, 0.6667, 0.3722], ["Ga", 0.3333, 0.1667, 0.3722], ["Ga", 0.5, 0.5, 0.3722], ["Ga", 0.6667, 0.8333, 0.3722], ["Ga", 0.5, 0.0, 0.3722], ["Ga", 0.6667, 0.3333, 0.3722], ["Ga", 0.8333, 0.6667, 0.3722], ["Ga", 0.8333, 0.1667, 0.3722], ["N", 0.1667, 0.6667, 0.3587], ["N", 0.3333, 1.0, 0.3587], ["N", 0.1667, 0.1667, 0.3587], ["N", 0.3333, 0.5, 0.3587], ["N", 0.5, 0.8333, 0.3587], ["N", 0.5, 0.3333, 0.3587], ["N", 0.6667, 0.6667, 0.3587], ["N", 0.8333, 1.0, 0.3587], ["N", 0.6667, 0.1667, 0.3587], ["N", 0.8333, 0.5, 0.3587], ["N", 0.0, 0.8333, 0.3587], ["N", 1.0, 0.3333, 0.3587], ["H", 0.3333, 1.0, 0.3372], ["H", 0.1667, 0.1667, 0.3372], ["H", 0.3333, 0.5, 0.3372], ["H", 0.5, 0.8333, 0.3372], ["H", 0.6667, 0.6667, 0.3372], ["H", 0.6667, 0.1667, 0.3372], ["H", 0.8333, 0.5, 0.3372], ["H", 0.0, 0.8333, 0.3372], ["H", 1.0, 0.3333, 0.3372], ["Ga", 0.9897, 0.5059, 0.0027], ["Ga", 0.1636, 0.8342, 0.0006], ["Ga", 0.9863, 0.9907, 0.9982], ["Ga", 0.1679, 0.335, 0.999], ["Ga", 0.3257, 0.6666, 0.9989], ["Ga", 0.3291, 0.1609, 0.9967], ["Ga", 0.5018, 0.4959, 0.9986], ["Ga", 0.6578, 0.8279, 0.9982], ["Ga", 0.5002, 0.9977, 0.9961], ["Ga", 0.6602, 0.3277, 0.0088], ["Ga", 0.8276, 0.6634, 0.0104], ["Ga", 0.8373, 0.1703, 0.9982], ["N", 0.1613, 0.6675, 0.0143], ["N", 0.3347, 0.0002, 0.0122], ["N", 0.1601, 0.1603, 0.0113], ["N", 0.3365, 0.5017, 0.0122], ["N", 0.4942, 0.8317, 0.0127], ["N", 0.4922, 0.3269, 0.0136], ["N", 0.6608, 0.6642, 0.0142], ["N", 0.8252, 0.9975, 0.0127], ["N", 0.6664, 0.1635, 0.0127], ["N", 0.822, 0.4949, 0.0181], ["N", 0.9953, 0.8314, 0.0146], ["N", 0.0009, 0.3394, 0.0129], ["Ga", 0.1674, 0.6675, 0.055], ["Ga", 0.335, 0.001, 0.0537], ["Ga", 0.166, 0.1658, 0.0534], ["Ga", 0.3334, 0.5007, 0.0539], ["Ga", 0.499, 0.8333, 0.0538], ["Ga", 0.4963, 0.3325, 0.0554], ["Ga", 0.6628, 0.6668, 0.0558], ["Ga", 0.8323, 0.9993, 0.0539], ["Ga", 0.6666, 0.1627, 0.055], ["Ga", 0.8337, 0.499, 0.0585], ["Ga", 0.0026, 0.8363, 0.056], ["Ga", 0.0005, 0.3334, 0.0543], ["N", 0.0, 0.5, 0.0682], ["N", 0.1667, 0.8333, 0.0682], ["N", 0.0, 0.0, 0.0682], ["N", 0.1667, 0.3333, 0.0682], ["N", 0.3333, 0.6667, 0.0682], ["N", 0.3333, 0.1667, 0.0682], ["N", 0.5, 0.5, 0.0682], ["N", 0.6667, 0.8333, 0.0682], ["N", 0.5, 0.0, 0.0682], ["N", 0.6667, 0.3333, 0.0682], ["N", 0.8333, 0.6667, 0.0682], ["N", 0.8333, 0.1667, 0.0682], ["Ga", 0.0, 0.5, 0.1094], ["Ga", 0.1667, 0.8333, 0.1094], ["Ga", 0.0, 0.0, 0.1094], ["Ga", 0.1667, 0.3333, 0.1094], ["Ga", 0.3333, 0.6667, 0.1094], ["Ga", 0.3333, 0.1667, 0.1094], ["Ga", 0.5, 0.5, 0.1094], ["Ga", 0.6667, 0.8333, 0.1094], ["Ga", 0.5, 0.0, 0.1094], ["Ga", 0.6667, 0.3333, 0.1094], ["Ga", 0.8333, 0.6667, 0.1094], ["Ga", 0.8333, 0.1667, 0.1094], ["N", 0.1667, 0.6667, 0.1229], ["N", 0.3333, 1.0, 0.1229], ["N", 0.1667, 0.1667, 0.1229], ["N", 0.3333, 0.5, 0.1229], ["N", 0.5, 0.8333, 0.1229], ["N", 0.5, 0.3333, 0.1229], ["N", 0.6667, 0.6667, 0.1229], ["N", 0.8333, 1.0, 0.1229], ["N", 0.6667, 0.1667, 0.1229], ["N", 0.8333, 0.5, 0.1229], ["N", 0.0, 0.8333, 0.1229], ["N", 1.0, 0.3333, 0.1229], ["Ga", 0.1667, 0.6667, 0.1641], ["Ga", 0.3333, 1.0, 0.1641], ["Ga", 0.1667, 0.1667, 0.1641], ["Ga", 0.3333, 0.5, 0.1641], ["Ga", 0.5, 0.8333, 0.1641], ["Ga", 0.5, 0.3333, 0.1641], ["Ga", 0.6667, 0.6667, 0.1641], ["Ga", 0.8333, 1.0, 0.1641], ["Ga", 0.6667, 0.1667, 0.1641], ["Ga", 0.8333, 0.5, 0.1641], ["Ga", 0.0, 0.8333, 0.1641], ["Ga", 1.0, 0.3333, 0.1641], ["N", 0.0, 0.5, 0.1776], ["N", 0.1667, 0.8333, 0.1776], ["N", 0.0, 0.0, 0.1776], ["N", 0.1667, 0.3333, 0.1776], ["N", 0.3333, 0.6667, 0.1776], ["N", 0.3333, 0.1667, 0.1776], ["N", 0.5, 0.5, 0.1776], ["N", 0.6667, 0.8333, 0.1776], ["N", 0.5, 0.0, 0.1776], ["N", 0.6667, 0.3333, 0.1776], ["N", 0.8333, 0.6667, 0.1776], ["N", 0.8333, 0.1667, 0.1776], ["Ga", 0.0, 0.5, 0.2188], ["Ga", 0.1667, 0.8333, 0.2188], ["Ga", 0.0, 0.0, 0.2188], ["Ga", 0.1667, 0.3333, 0.2188], ["Ga", 0.3333, 0.6667, 0.2188], ["Ga", 0.3333, 0.1667, 0.2188], ["Ga", 0.5, 0.5, 0.2188], ["Ga", 0.6667, 0.8333, 0.2188], ["Ga", 0.5, 0.0, 0.2188], ["Ga", 0.6667, 0.3333, 0.2188], ["Ga", 0.8333, 0.6667, 0.2188], ["Ga", 0.8333, 0.1667, 0.2188], ["N", 0.1667, 0.6667, 0.2323], ["N", 0.3333, 1.0, 0.2323], ["N", 0.1667, 0.1667, 0.2323], ["N", 0.3333, 0.5, 0.2323], ["N", 0.5, 0.8333, 0.2323], ["N", 0.5, 0.3333, 0.2323], ["N", 0.6667, 0.6667, 0.2323], ["N", 0.8333, 1.0, 0.2323], ["N", 0.6667, 0.1667, 0.2323], ["N", 0.8333, 0.5, 0.2323], ["N", 0.0, 0.8333, 0.2323], ["N", 1.0, 0.3333, 0.2323], ["H", 0.3333, 1.0, 0.2538], ["H", 0.1667, 0.1667, 0.2538], ["H", 0.3333, 0.5, 0.2538], ["H", 0.5, 0.8333, 0.2538], ["H", 0.6667, 0.6667, 0.2538], ["H", 0.6667, 0.1667, 0.2538], ["H", 0.8333, 0.5, 0.2538], ["H", 0.0, 0.8333, 0.2538], ["H", 1.0, 0.3333, 0.2538], ["Nd", 0.7011, 0.6337, 0.8747], ["Nd", 0.9974, 0.0249, 0.7952], ["O", 0.7093, 0.848, 0.6922], ["O", 0.2113, 0.4725, 0.9071], ["O", 0.9062, 0.3185, 0.8985], ["O", 0.7792, 0.6143, 0.7827], ["O", 0.5301, 0.6314, 0.7654], ["O", 0.9753, 0.4686, 0.6291], ["Si", 0.3528, 0.4376, 0.706], ["O", 0.3204, 0.9627, 0.7395], ["O", 0.5408, 0.4709, 0.8179], ["Nd", 0.3014, 0.853, 0.9331], ["O", 0.49, 0.4651, 0.8968], ["Nd", 0.3764, 0.3945, 0.7768], ["O", 0.5998, 0.986, 0.8783], ["O", 0.0382, 0.3381, 0.7456], ["Nd", 0.3823, 0.3238, 0.8535], ["O", 0.3921, 0.4371, 0.6734], ["O", 0.9394, 0.0642, 0.9019], ["O", 0.1104, 0.9169, 0.7799], ["O", 0.576, 0.7644, 0.9032], ["Si", 0.5194, 0.8134, 0.8767], ["Nd", 0.3779, 0.9974, 0.8597], ["Si", 0.0725, 0.2289, 0.7305], ["O", 0.2676, 0.1032, 0.833], ["O", 0.4175, 0.845, 0.6876], ["O", 0.3649, 0.1683, 0.6277], ["Nd", 0.2538, 0.7266, 0.7268], ["O", 0.7645, 0.2511, 0.8242], ["O", 0.5361, 0.4835, 0.9608], ["Nd", 0.7158, 0.0261, 0.8312], ["O", 0.5156, 0.2337, 0.8763], ["O", 0.6988, 0.1581, 0.7291], ["O", 0.2419, 0.7118, 0.7787], ["O", 0.2077, 0.9222, 0.8922], ["O", 0.9119, 0.45, 0.778], ["O", 0.4417, 0.1904, 0.6807], ["O", 0.5146, 0.0005, 0.9575], ["Nd", 0.1337, 0.1431, 0.936], ["Nd", 0.9825, 0.7084, 0.6626], ["Nd", 0.6712, 0.7152, 0.8028], ["O", 0.3251, 0.6653, 0.6317], ["O", 0.8562, 0.8602, 0.7501], ["Nd", 0.5155, 0.71, 0.6631], ["O", 0.1512, 0.941, 0.6822], ["Nd", 0.1645, 0.4876, 0.6604], ["O", 0.6983, 0.3139, 0.6288], ["O", 0.1518, 0.3121, 0.6313], ["O", 0.4777, 0.9353, 0.8187], ["O", 0.523, 0.5441, 0.6285], ["Nd", 0.0079, 0.3458, 0.8013], ["Nd", 0.756, 0.3385, 0.87], ["O", 0.7503, 0.4896, 0.9092], ["Nd", 0.8431, 0.0312, 0.6611], ["Nd", 0.0119, 0.6828, 0.7912], ["O", 0.7694, 0.9918, 0.7865], ["Nd", 0.033, 0.4335, 0.9396], ["O", 0.9293, 0.5305, 0.9679], ["O", 0.8121, 0.6286, 0.6302], ["O", 0.7706, 0.5508, 0.6901], ["O", 0.1826, 0.3459, 0.9604], ["Nd", 0.2165, 0.1707, 0.6586], ["O", 0.1879, 0.3062, 0.7047], ["O", 0.0751, 0.4989, 0.8408], ["Nd", 0.0813, 0.3238, 0.8735], ["O", 0.666, 0.8749, 0.6308], ["Nd", 0.5064, 0.1935, 0.7265], ["O", 0.8352, 0.1829, 0.6258], ["Nd", 0.6845, 0.3795, 0.7947], ["O", 0.976, 0.1552, 0.834], ["O", 0.9118, 0.7726, 0.8928], ["O", 0.2116, 0.2086, 0.8871], ["Si", 0.841, 0.3192, 0.6402], ["O", 0.0837, 0.5918, 0.6905], ["Nd", 0.7193, 0.964, 0.7362], ["O", 0.9979, 0.0018, 0.6333], ["O", 0.3536, 0.7612, 0.8753], ["O", 0.4454, 0.4043, 0.7269], ["O", 0.1435, 0.1759, 0.7541], ["O", 0.1846, 0.7976, 0.8319], ["Nd", 0.3636, 0.9682, 0.6586], ["O", 0.3413, 0.171, 0.9578], ["Nd", 0.04, 0.9866, 0.8686], ["Nd", 0.4188, 0.5775, 0.9342], ["O", 0.3459, 0.5782, 0.7097], ["O", 0.6923, 0.4067, 0.7437], ["O", 0.4567, 0.2259, 0.7769], ["O", 0.6352, 0.7958, 0.9605], ["O", 0.1713, 0.8245, 0.6303], ["Nd", 0.9203, 0.7036, 0.94], ["O", 0.9493, 0.0997, 0.7131], ["O", 0.0121, 0.6959, 0.7375], ["O", 0.5638, 0.7584, 0.8482], ["O", 0.2928, 0.6621, 0.9606], ["O", 0.9546, 0.9576, 0.96], ["Nd", 0.8853, 0.4163, 0.7234], ["O", 0.1423, 0.8454, 0.9626], ["O", 0.8597, 0.1891, 0.9601], ["O", 0.8226, 0.5477, 0.8482], ["O", 0.8674, 0.3038, 0.6729], ["Nd", 0.5361, 0.3282, 0.927], ["Nd", 0.0787, 0.9284, 0.7303], ["Nd", 0.3373, 0.9884, 0.7894], ["O", 0.2492, 0.4204, 0.8127], ["Nd", 0.7407, 0.9921, 0.9322], ["O", 0.0777, 0.6537, 0.9185], ["Nd", 0.7152, 0.6219, 0.7337], ["Nd", 0.0571, 0.6705, 0.8715], ["O", 0.8776, 0.8573, 0.8299], ["Nd", 0.312, 0.6759, 0.822], ["Nd", 0.5991, 0.4261, 0.6558]]}, "structure_after_r2scan": {"lattice_angstrom": [[9.567, 5.524, 0.0], [-9.567, 5.524, 0.0], [0.0, 0.0, 47.476]], "sites_fractional": [["Ga", 0.0012, 0.4993, 0.5898], ["Ga", 0.1671, 0.8306, 0.5936], ["Ga", 0.0047, 0.0004, 0.5948], ["Ga", 0.1683, 0.3311, 0.5932], ["Ga", 0.3307, 0.6614, 0.5938], ["Ga", 0.3394, 0.1682, 0.5905], ["Ga", 0.5063, 0.5091, 0.5921], ["Ga", 0.6708, 0.8362, 0.5936], ["Ga", 0.5003, 0.997, 0.5828], ["Ga", 0.6716, 0.3339, 0.5905], ["Ga", 0.8329, 0.665, 0.5936], ["Ga", 0.8377, 0.1657, 0.5885], ["N", 0.1682, 0.6659, 0.5783], ["N", 0.3329, 0.9972, 0.577], ["N", 0.1694, 0.1655, 0.5785], ["N", 0.3336, 0.4984, 0.5784], ["N", 0.4995, 0.8284, 0.5783], ["N", 0.5069, 0.3383, 0.5782], ["N", 0.6735, 0.6744, 0.5776], ["N", 0.8382, 0.9996, 0.5783], ["N", 0.6682, 0.1658, 0.5766], ["N", 0.8352, 0.4997, 0.5772], ["N", 0.002, 0.8336, 0.5795], ["N", 0.0042, 0.3335, 0.577], ["Ga", 0.1674, 0.6671, 0.5371], ["Ga", 0.3305, 0.9992, 0.5356], ["Ga", 0.1657, 0.1663, 0.5373], ["Ga", 0.333, 0.4992, 0.5373], ["Ga", 0.4999, 0.8294, 0.5362], ["Ga", 0.5011, 0.335, 0.5368], ["Ga", 0.6684, 0.6679, 0.5371], ["Ga", 0.8344, 0.9985, 0.537], ["Ga", 0.6685, 0.1687, 0.5351], ["Ga", 0.834, 0.5013, 0.5364], ["Ga", 0.9997, 0.8334, 0.5379], ["Ga", 0.0021, 0.3343, 0.5362], ["N", 0.0, 0.5, 0.5228], ["N", 0.1667, 0.8333, 0.5228], ["N", 0.0, 0.0, 0.5228], ["N", 0.1667, 0.3333, 0.5228], ["N", 0.3333, 0.6667, 0.5228], ["N", 0.3333, 0.1667, 0.5228], ["N", 0.5, 0.5, 0.5228], ["N", 0.6667, 0.8333, 0.5228], ["N", 0.5, 0.0, 0.5228], ["N", 0.6667, 0.3333, 0.5228], ["N", 0.8333, 0.6667, 0.5228], ["N", 0.8333, 0.1667, 0.5228], ["Ga", 0.0, 0.5, 0.4816], ["Ga", 0.1667, 0.8333, 0.4816], ["Ga", 0.0, 0.0, 0.4816], ["Ga", 0.1667, 0.3333, 0.4816], ["Ga", 0.3333, 0.6667, 0.4816], ["Ga", 0.3333, 0.1667, 0.4816], ["Ga", 0.5, 0.5, 0.4816], ["Ga", 0.6667, 0.8333, 0.4816], ["Ga", 0.5, 0.0, 0.4816], ["Ga", 0.6667, 0.3333, 0.4816], ["Ga", 0.8333, 0.6667, 0.4816], ["Ga", 0.8333, 0.1667, 0.4816], ["N", 0.1667, 0.6667, 0.4681], ["N", 0.3333, 1.0, 0.4681], ["N", 0.1667, 0.1667, 0.4681], ["N", 0.3333, 0.5, 0.4681], ["N", 0.5, 0.8333, 0.4681], ["N", 0.5, 0.3333, 0.4681], ["N", 0.6667, 0.6667, 0.4681], ["N", 0.8333, 1.0, 0.4681], ["N", 0.6667, 0.1667, 0.4681], ["N", 0.8333, 0.5, 0.4681], ["N", 0.0, 0.8333, 0.4681], ["N", 1.0, 0.3333, 0.4681], ["Ga", 0.1667, 0.6667, 0.4269], ["Ga", 0.3333, 1.0, 0.4269], ["Ga", 0.1667, 0.1667, 0.4269], ["Ga", 0.3333, 0.5, 0.4269], ["Ga", 0.5, 0.8333, 0.4269], ["Ga", 0.5, 0.3333, 0.4269], ["Ga", 0.6667, 0.6667, 0.4269], ["Ga", 0.8333, 1.0, 0.4269], ["Ga", 0.6667, 0.1667, 0.4269], ["Ga", 0.8333, 0.5, 0.4269], ["Ga", 0.0, 0.8333, 0.4269], ["Ga", 1.0, 0.3333, 0.4269], ["N", 0.0, 0.5, 0.4134], ["N", 0.1667, 0.8333, 0.4134], ["N", 0.0, 0.0, 0.4134], ["N", 0.1667, 0.3333, 0.4134], ["N", 0.3333, 0.6667, 0.4134], ["N", 0.3333, 0.1667, 0.4134], ["N", 0.5, 0.5, 0.4134], ["N", 0.6667, 0.8333, 0.4134], ["N", 0.5, 0.0, 0.4134], ["N", 0.6667, 0.3333, 0.4134], ["N", 0.8333, 0.6667, 0.4134], ["N", 0.8333, 0.1667, 0.4134], ["Ga", 0.0, 0.5, 0.3722], ["Ga", 0.1667, 0.8333, 0.3722], ["Ga", 0.0, 0.0, 0.3722], ["Ga", 0.1667, 0.3333, 0.3722], ["Ga", 0.3333, 0.6667, 0.3722], ["Ga", 0.3333, 0.1667, 0.3722], ["Ga", 0.5, 0.5, 0.3722], ["Ga", 0.6667, 0.8333, 0.3722], ["Ga", 0.5, 0.0, 0.3722], ["Ga", 0.6667, 0.3333, 0.3722], ["Ga", 0.8333, 0.6667, 0.3722], ["Ga", 0.8333, 0.1667, 0.3722], ["N", 0.1667, 0.6667, 0.3587], ["N", 0.3333, 1.0, 0.3587], ["N", 0.1667, 0.1667, 0.3587], ["N", 0.3333, 0.5, 0.3587], ["N", 0.5, 0.8333, 0.3587], ["N", 0.5, 0.3333, 0.3587], ["N", 0.6667, 0.6667, 0.3587], ["N", 0.8333, 1.0, 0.3587], ["N", 0.6667, 0.1667, 0.3587], ["N", 0.8333, 0.5, 0.3587], ["N", 0.0, 0.8333, 0.3587], ["N", 1.0, 0.3333, 0.3587], ["H", 0.3333, 1.0, 0.3372], ["H", 0.1667, 0.1667, 0.3372], ["H", 0.3333, 0.5, 0.3372], ["H", 0.5, 0.8333, 0.3372], ["H", 0.6667, 0.6667, 0.3372], ["H", 0.6667, 0.1667, 0.3372], ["H", 0.8333, 0.5, 0.3372], ["H", 0.0, 0.8333, 0.3372], ["H", 1.0, 0.3333, 0.3372], ["Ga", 0.992, 0.5054, 0.0017], ["Ga", 0.1657, 0.8353, 0.9996], ["Ga", 0.9929, 0.9997, 0.9962], ["Ga", 0.1665, 0.3336, 0.0001], ["Ga", 0.3287, 0.6661, 0.9976], ["Ga", 0.3309, 0.1633, 0.9958], ["Ga", 0.5002, 0.4978, 0.9979], ["Ga", 0.6609, 0.8312, 0.9971], ["Ga", 0.4994, 0.9985, 0.9955], ["Ga", 0.6635, 0.3306, 0.008], ["Ga", 0.8288, 0.6662, 0.0089], ["Ga", 0.8367, 0.1718, 0.9969], ["N", 0.164, 0.6681, 0.0135], ["N", 0.3347, 0.0019, 0.012], ["N", 0.164, 0.1622, 0.012], ["N", 0.3361, 0.502, 0.0125], ["N", 0.4962, 0.8325, 0.0122], ["N", 0.495, 0.33, 0.013], ["N", 0.6614, 0.6654, 0.0137], ["N", 0.8291, 0.0007, 0.0119], ["N", 0.6666, 0.1647, 0.0124], ["N", 0.8255, 0.4988, 0.0174], ["N", 0.9968, 0.8352, 0.0131], ["N", 0.9991, 0.3385, 0.0131], ["Ga", 0.1679, 0.6676, 0.0543], ["Ga", 0.3349, 0.0014, 0.0532], ["Ga", 0.1664, 0.1655, 0.0533], ["Ga", 0.3334, 0.501, 0.0537], ["Ga", 0.4991, 0.8333, 0.0532], ["Ga", 0.4963, 0.3326, 0.0548], ["Ga", 0.663, 0.667, 0.0551], ["Ga", 0.8329, 0.9999, 0.0531], ["Ga", 0.6666, 0.1627, 0.0545], ["Ga", 0.8339, 0.4996, 0.0577], ["Ga", 0.0026, 0.837, 0.055], ["Ga", 0.9998, 0.3331, 0.0541], ["N", 0.0, 0.5, 0.0682], ["N", 0.1667, 0.8333, 0.0682], ["N", 0.0, 0.0, 0.0682], ["N", 0.1667, 0.3333, 0.0682], ["N", 0.3333, 0.6667, 0.0682], ["N", 0.3333, 0.1667, 0.0682], ["N", 0.5, 0.5, 0.0682], ["N", 0.6667, 0.8333, 0.0682], ["N", 0.5, 0.0, 0.0682], ["N", 0.6667, 0.3333, 0.0682], ["N", 0.8333, 0.6667, 0.0682], ["N", 0.8333, 0.1667, 0.0682], ["Ga", 0.0, 0.5, 0.1094], ["Ga", 0.1667, 0.8333, 0.1094], ["Ga", 0.0, 0.0, 0.1094], ["Ga", 0.1667, 0.3333, 0.1094], ["Ga", 0.3333, 0.6667, 0.1094], ["Ga", 0.3333, 0.1667, 0.1094], ["Ga", 0.5, 0.5, 0.1094], ["Ga", 0.6667, 0.8333, 0.1094], ["Ga", 0.5, 0.0, 0.1094], ["Ga", 0.6667, 0.3333, 0.1094], ["Ga", 0.8333, 0.6667, 0.1094], ["Ga", 0.8333, 0.1667, 0.1094], ["N", 0.1667, 0.6667, 0.1229], ["N", 0.3333, 1.0, 0.1229], ["N", 0.1667, 0.1667, 0.1229], ["N", 0.3333, 0.5, 0.1229], ["N", 0.5, 0.8333, 0.1229], ["N", 0.5, 0.3333, 0.1229], ["N", 0.6667, 0.6667, 0.1229], ["N", 0.8333, 1.0, 0.1229], ["N", 0.6667, 0.1667, 0.1229], ["N", 0.8333, 0.5, 0.1229], ["N", 0.0, 0.8333, 0.1229], ["N", 1.0, 0.3333, 0.1229], ["Ga", 0.1667, 0.6667, 0.1641], ["Ga", 0.3333, 1.0, 0.1641], ["Ga", 0.1667, 0.1667, 0.1641], ["Ga", 0.3333, 0.5, 0.1641], ["Ga", 0.5, 0.8333, 0.1641], ["Ga", 0.5, 0.3333, 0.1641], ["Ga", 0.6667, 0.6667, 0.1641], ["Ga", 0.8333, 1.0, 0.1641], ["Ga", 0.6667, 0.1667, 0.1641], ["Ga", 0.8333, 0.5, 0.1641], ["Ga", 0.0, 0.8333, 0.1641], ["Ga", 1.0, 0.3333, 0.1641], ["N", 0.0, 0.5, 0.1776], ["N", 0.1667, 0.8333, 0.1776], ["N", 0.0, 0.0, 0.1776], ["N", 0.1667, 0.3333, 0.1776], ["N", 0.3333, 0.6667, 0.1776], ["N", 0.3333, 0.1667, 0.1776], ["N", 0.5, 0.5, 0.1776], ["N", 0.6667, 0.8333, 0.1776], ["N", 0.5, 0.0, 0.1776], ["N", 0.6667, 0.3333, 0.1776], ["N", 0.8333, 0.6667, 0.1776], ["N", 0.8333, 0.1667, 0.1776], ["Ga", 0.0, 0.5, 0.2188], ["Ga", 0.1667, 0.8333, 0.2188], ["Ga", 0.0, 0.0, 0.2188], ["Ga", 0.1667, 0.3333, 0.2188], ["Ga", 0.3333, 0.6667, 0.2188], ["Ga", 0.3333, 0.1667, 0.2188], ["Ga", 0.5, 0.5, 0.2188], ["Ga", 0.6667, 0.8333, 0.2188], ["Ga", 0.5, 0.0, 0.2188], ["Ga", 0.6667, 0.3333, 0.2188], ["Ga", 0.8333, 0.6667, 0.2188], ["Ga", 0.8333, 0.1667, 0.2188], ["N", 0.1667, 0.6667, 0.2323], ["N", 0.3333, 1.0, 0.2323], ["N", 0.1667, 0.1667, 0.2323], ["N", 0.3333, 0.5, 0.2323], ["N", 0.5, 0.8333, 0.2323], ["N", 0.5, 0.3333, 0.2323], ["N", 0.6667, 0.6667, 0.2323], ["N", 0.8333, 1.0, 0.2323], ["N", 0.6667, 0.1667, 0.2323], ["N", 0.8333, 0.5, 0.2323], ["N", 0.0, 0.8333, 0.2323], ["N", 1.0, 0.3333, 0.2323], ["H", 0.3333, 1.0, 0.2538], ["H", 0.1667, 0.1667, 0.2538], ["H", 0.3333, 0.5, 0.2538], ["H", 0.5, 0.8333, 0.2538], ["H", 0.6667, 0.6667, 0.2538], ["H", 0.6667, 0.1667, 0.2538], ["H", 0.8333, 0.5, 0.2538], ["H", 0.0, 0.8333, 0.2538], ["H", 1.0, 0.3333, 0.2538], ["Nd", 0.7208, 0.636, 0.8755], ["Nd", 0.9794, 0.0083, 0.7922], ["O", 0.7072, 0.856, 0.6927], ["O", 0.217, 0.4241, 0.9101], ["O", 0.9202, 0.3184, 0.8972], ["O", 0.8123, 0.6422, 0.7854], ["O", 0.566, 0.6305, 0.7634], ["O", 0.9837, 0.4688, 0.6293], ["Si", 0.3601, 0.4458, 0.7062], ["O", 0.3408, 0.9798, 0.7383], ["O", 0.5539, 0.4713, 0.8186], ["Nd", 0.3079, 0.8463, 0.9322], ["O", 0.5044, 0.4643, 0.8969], ["Nd", 0.4048, 0.4026, 0.7758], ["O", 0.6326, 0.9908, 0.8766], ["O", 0.0441, 0.3486, 0.743], ["Nd", 0.4177, 0.3151, 0.8556], ["O", 0.4105, 0.4562, 0.674], ["O", 0.9636, 0.0695, 0.8987], ["O", 0.1328, 0.9386, 0.7818], ["O", 0.6184, 0.7693, 0.9015], ["Si", 0.5497, 0.8188, 0.8771], ["Nd", 0.4038, 0.9938, 0.8627], ["Si", 0.0773, 0.2374, 0.7286], ["O", 0.3223, 0.1045, 0.8339], ["O", 0.4175, 0.8457, 0.6864], ["O", 0.3634, 0.1617, 0.6281], ["Nd", 0.2648, 0.7394, 0.7265], ["O", 0.7521, 0.2509, 0.8262], ["O", 0.5277, 0.4893, 0.9598], ["Nd", 0.7269, 0.0362, 0.829], ["O", 0.5289, 0.2225, 0.8828], ["O", 0.7137, 0.1727, 0.7289], ["O", 0.2677, 0.7346, 0.7777], ["O", 0.2187, 0.9145, 0.8918], ["O", 0.9341, 0.4667, 0.7784], ["O", 0.4544, 0.2094, 0.6816], ["O", 0.5037, 0.9991, 0.9573], ["Nd", 0.1627, 0.1762, 0.9318], ["Nd", 0.9941, 0.7208, 0.6651], ["Nd", 0.6733, 0.7102, 0.8051], ["O", 0.323, 0.6536, 0.6324], ["O", 0.8873, 0.8893, 0.7477], ["Nd", 0.515, 0.7172, 0.6642], ["O", 0.1543, 0.9573, 0.6828], ["Nd", 0.1636, 0.4905, 0.6621], ["O", 0.7041, 0.3237, 0.6303], ["O", 0.158, 0.318, 0.6321], ["O", 0.4868, 0.9405, 0.8208], ["O", 0.5363, 0.5487, 0.6289], ["Nd", 0.047, 0.3698, 0.7987], ["Nd", 0.7633, 0.335, 0.8716], ["O", 0.7651, 0.4947, 0.9101], ["Nd", 0.8473, 0.0306, 0.6609], ["Nd", 0.0409, 0.702, 0.7898], ["O", 0.7441, 0.9556, 0.7859], ["Nd", 0.0377, 0.4224, 0.9383], ["O", 0.9319, 0.5196, 0.9665], ["O", 0.8289, 0.637, 0.6313], ["O", 0.7842, 0.5694, 0.6911], ["O", 0.1689, 0.3368, 0.9622], ["Nd", 0.229, 0.1882, 0.6589], ["O", 0.1938, 0.3134, 0.7023], ["O", 0.1066, 0.5018, 0.8418], ["Nd", 0.0863, 0.3121, 0.8716], ["O", 0.6695, 0.8746, 0.6315], ["Nd", 0.5255, 0.2093, 0.728], ["O", 0.833, 0.1833, 0.6273], ["Nd", 0.7112, 0.3987, 0.7955], ["O", 0.9891, 0.1742, 0.8257], ["O", 0.9321, 0.7729, 0.8921], ["O", 0.2217, 0.2079, 0.8803], ["Si", 0.8462, 0.3248, 0.6414], ["O", 0.0897, 0.6043, 0.6913], ["Nd", 0.7342, 0.9751, 0.7349], ["O", 0.0077, 0.0129, 0.6341], ["O", 0.3849, 0.7678, 0.8826], ["O", 0.4399, 0.3977, 0.7273], ["O", 0.143, 0.1841, 0.7534], ["O", 0.195, 0.7964, 0.8328], ["Nd", 0.3599, 0.9829, 0.6622], ["O", 0.3471, 0.1806, 0.957], ["Nd", 0.0622, 0.9789, 0.8674], ["Nd", 0.4353, 0.5879, 0.9303], ["O", 0.3473, 0.5835, 0.7102], ["O", 0.7091, 0.4231, 0.7451], ["O", 0.4819, 0.235, 0.7771], ["O", 0.6519, 0.8048, 0.9594], ["O", 0.1812, 0.8303, 0.6317], ["Nd", 0.9423, 0.6949, 0.937], ["O", 0.9536, 0.1116, 0.7105], ["O", 0.0321, 0.7193, 0.7377], ["O", 0.5677, 0.7544, 0.847], ["O", 0.3057, 0.6581, 0.9589], ["O", 0.9763, 0.9924, 0.9574], ["Nd", 0.8937, 0.4229, 0.724], ["O", 0.1477, 0.8402, 0.9616], ["O", 0.8511, 0.1914, 0.9586], ["O", 0.8352, 0.5427, 0.8495], ["O", 0.8785, 0.3173, 0.674], ["Nd", 0.5515, 0.3376, 0.9281], ["Nd", 0.1128, 0.9553, 0.732], ["Nd", 0.3587, 0.0039, 0.7911], ["O", 0.2809, 0.4685, 0.8033], ["Nd", 0.781, 0.9959, 0.9312], ["O", 0.0926, 0.6397, 0.9169], ["Nd", 0.7534, 0.6469, 0.7365], ["Nd", 0.0668, 0.6628, 0.8699], ["O", 0.8822, 0.8684, 0.832], ["Nd", 0.3302, 0.6897, 0.8213], ["Nd", 0.6162, 0.4432, 0.6581]]}, "definitions": "The barrier for holes is the channel's valence edge less the insulator's, and that for electrons is the insulator's conduction edge less the channel's. By our own rule, the glass's valence edge passes over one filled level for every 20 anions, which in oxides usually puts it 0.2 to 0.7 eV under the highest, and with nitrogen can put it further. Its conduction edge passes over up to as many empty levels that are spread over fewer than ten atoms.", "run_times": ["r²SCAN and HSE06 on the channel's crystal in our DFT code (4 atoms): 11 s on 16 vCPUs (Intel Xeon).", "melt, quench and vibrations of the glass with PET-MAD, 6 runs (97 atoms): 2,297 to 3,322 s each on 4 vCPUs (AMD EPYC).", "r²SCAN relaxation of the glass in our DFT code, 6 runs (97 atoms): 269 to 788 s each on 16 vCPUs (Intel Xeon).", "levels of the glass in our DFT code, once with HSE06 and twice with dielectric-dependent PBE0, 6 runs (97 atoms): 354 to 674 s each on 16 vCPUs (Intel Xeon).", "melt and quench of the insulator on the channel with PET-MAD, 10 runs (279 atoms): 1,305 to 2,362 s each on 16 vCPUs (AMD EPYC).", "r²SCAN relaxation of the stack in our DFT code, 10 runs (369 atoms): 672 to 2,217 s each on 16 vCPUs (Intel Xeon)."]}